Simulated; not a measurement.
{"formula": "Ba2PtCu", "space_group": "R3m", "property": "one free layer's structure and bands, and the energy to peel it off the crystal", "method": {"name": "r²SCAN+rVV10", "program": "dft", "known_error": "In our tests its exfoliation energies lay within the wide scatter of measurements for three crystals and 35% under the one measurement for a fourth, and of gapless layers only graphene has been compared, whose work function it put 0.3 eV too low."}, "notes": ["Those differ slightly, which adds to the error of any difference between the runs, and can by itself fail a check.", "The layer's values leave out spin–orbit coupling.", "The layer was relaxed with about 14 Å of vacuum between its images, keeping its symmetry, and wasn't tested for distortions or unstable vibrations. Its cell is converged to about 0.3% by its stress, with any steps made between relaxations in fixed cells.", "The space group and the ground state are the bulk crystal's, as are the sizes of the errors in the later notes, though their warnings about the method hold for the layer too."], "caution": "Some of these results are doubtful; see the notes after them.", "values": {"exfoliation_energy_meV_per_Å2": 34.4, "exfoliation_energy_meV_per_atom": 148, "layer_band_gap_eV": 0.0, "layer_work_function_eV": 2.86, "layer_magnetic_order": "none", "layer_thickness_between_outermost_nuclei_Å": 3.97, "layer_strain_when_freed_percent": 0.4, "layer_spacing_in_the_crystal_Å": 8.32, "shortest_contact_between_layers_Å": 5.0}, "structure": {"free_layer": {"layer_group_in_its_standard_setting": "p-6m2", "cell": {"a": 4.484, "b": 4.484, "gamma": 120.0}, "columns": ["element", "x", "y", "height_Å"], "atoms": [["Ba", 0.0, 0.0, -1.984], ["Ba", 0.0, 0.0, 1.984], ["Pt", 0.3333, 0.6667, 0.0], ["Cu", 0.6667, 0.3333, 0.0]], "relaxed_in": "r²SCAN+rVV10"}, "bulk_crystal": {"cell": {"a": 4.465, "c": 24.947}, "sites": [["Ba", "3a", 0, 0, 0], ["Ba", "3a", 0, 0, 0.1615], ["Pt", "3a", 0, 0, 0.4139], ["Cu", "3a", 0, 0, 0.7475]], "relaxed_in": "r²SCAN+rVV10", "starting_structure": "a calculated one from the Alexandria database"}}, "ground_state": {"method": "r²SCAN+rVV10", "program": "dft", "energy_above_hull_meV_per_atom": 51, "magnetic_order": "none"}, "notes_on_the_results": {"notes": ["The shortest contact between the crystal's layers is Ba–Ba, which may be partly a chemical bond, unlike those in the van der Waals crystals of our tests."]}, "run_times": {"this_property": ["r²SCAN+rVV10 single point (4 atoms, 1,352 k-points): 71 s on 4 vCPUs (AMD EPYC).", "r²SCAN+rVV10 single point (4 atoms, 1,352 k-points): 36 s on 16 vCPUs (AMD EPYC).", "r²SCAN+rVV10 single point, 4 runs (4 atoms, 169 k-points, cell with vacuum): from 28 s to 92 s (spin-polarised) on 4 vCPUs (AMD EPYC), summing to 3.9 min.", "r²SCAN+rVV10 relaxation in a fixed cell, 3 runs (4 atoms, 169 k-points, cell with vacuum, 3 steps): 63 to 64 s each on 4 vCPUs (AMD EPYC), summing to 3.2 min.", "r²SCAN+rVV10 single point with band energies (4 atoms, 169 k-points, bands at 90 k-points, cell with vacuum): 43 s on 4 vCPUs (AMD EPYC).", "Together these used 46 vCPU-minutes."]}}